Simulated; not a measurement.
{"formula": "Sc2Ni2Zn", "space_group": "Immm", "property": "relaxed structure and formation energy", "method": {"name": "r²SCAN", "program": "dft", "known_error": "On alloys and other crystals with few anions or none in our tests, it missed measured formation enthalpies by 0.05 eV per atom and volumes by 1.5% on average. Its competing phases and elements may have used one too. Put on one zero, their energies agreed within 0.13 meV per atom in nine of ten, but about one magnetic run in fifty ended in another state."}, "notes": ["A learned potential took the relaxation's first steps, and DFT finished it. No distortion of lower symmetry was looked for, except any that an order of spins or orbitals brings, so the crystal may be unstable against one.", "The hull is built from a list of measured and predicted phases of these elements, in the same method. Most of those were relaxed by a learned potential and then loosely by DFT, which in a few left the potential's cell as it was.", "In our tests the cohesive energies of 22 transition metals missed by 0.4 eV per atom on average, and a compound carries its elements' errors in proportion.", "The states at the Fermi level are averaged over about 0.1 eV.", "The formation energy is relative to hcp Sc (ferromagnetic in r²SCAN, unlike the real metal; the moments lower that metal by about 40 meV per Sc atom), ferromagnetic fcc Ni and hcp Zn.", "Our list of phases has no other structure of this formula, so none was compared."], "structure": {"cell": {"a": 4.079, "b": 5.139, "c": 7.465}, "sites": [["Sc", "4i", 0, 0, 0.2959], ["Ni", "4g", 0, 0.2714, 0], ["Zn", "2b", 0, 0.5, 0.5]], "relaxed_in": "r²SCAN", "before_relaxation": {"source": "a calculated one from the Open Quantum Materials Database", "space_group": "Immm", "cell": {"a": 4.116, "b": 5.171, "c": 7.475}, "sites": [["Sc", "4i", 0, 0, 0.2962], ["Ni", "4g", 0, 0.2715, 0], ["Zn", "2b", 0, 0.5, 0.5]]}}, "values": {"formation_energy_eV_per_atom": -0.493, "energy_above_hull_meV_per_atom": 0, "cohesive_energy_eV_per_atom": 4.26, "band_gap_eV": 0.0, "states_at_fermi_level_per_eV_per_atom": 0.59, "unenhanced_sommerfeld_coefficient_mJ_per_K2_per_mol_of_atoms": 1.4, "density_g_per_cm3": 5.79, "volume_Å3_per_atom": 15.65, "magnetic_order": "none", "dimensions_of_bonding": 3, "is_polar": false, "nearest_neighbours_Å": {"Ni–Ni": 2.35, "Ni–Zn": 2.47, "Sc–Ni": 2.61}, "neighbours": {"Sc": "6 Ni (2 at 2.61 and 4 at 2.80 Å), 4 Zn (2 at 2.99 and 2 at 3.01 Å) and 5 Sc (1 at 3.05 and 4 at 3.35 Å)", "Ni": "2 Ni at 2.35 and 2.79 Å, 2 Zn at 2.47 Å and 6 Sc (2 at 2.61 and 4 at 2.80 Å)", "Zn": "4 Ni at 2.47 Å and 8 Sc (4 at 2.99 and 4 at 3.01 Å) [distorted icosahedron]"}, "lowest_mixture_of_other_formulas": [{"formula": "ScNiZn", "space_group": "Cmcm", "share_of_atoms": 0.6, "formation_energy_eV_per_atom": -0.48, "structure_is_by_analogy": true}, {"formula": "ScNi", "space_group": "Pm-3m", "share_of_atoms": 0.4, "formation_energy_eV_per_atom": -0.466, "structure_is_from": "the Materials Project"}], "energy_above_that_mixture_meV_per_atom": -18}, "notes_on_the_results": {"notes": ["The relaxed crystal is itself among the listed phases, one from OQMD.", "No lower state came from starting with parallel or opposed spins."]}, "run_times": {"relaxation_and_ground_state": ["The learned potential PET-OMat, first guess at the structure, which DFT may not use (5 atoms): 8 s on 4 vCPUs (Intel Xeon).", "r²SCAN single point, 10 runs: from 7 s (5 atoms, 540 k-points, light settings) to 26 s (10 atoms, 270 k-points, spin-polarised, light settings) on 4 vCPUs (AMD EPYC), summing to 2.4 min.", "r²SCAN single point, 2 runs (10 atoms, 288 k-points, spin-polarised, light settings): 12 s each on 16 vCPUs (AMD EPYC).", "r²SCAN relaxation (5 atoms, 576 k-points, 6 steps): 16 s on 4 vCPUs (AMD EPYC).", "r²SCAN single point with band energies (5 atoms, 576 k-points, bands at 476 k-points): 21 s on 4 vCPUs (AMD EPYC).", "Together these used 19 vCPU-minutes."]}}